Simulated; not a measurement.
{"formula": "Ba4CoI2O12", "space_group": "R-3m", "property": "relaxed structure and formation energy", "method": {"name": "r²SCAN", "program": "dft", "known_error": "On oxides and halides in our tests, it missed measured formation enthalpies by 0.07 eV per atom and volumes by 1% on average. Its competing phases and elements may have used any of our builds. Put on one zero, their energies agreed within 0.13 meV per atom in nine of ten, but about one magnetic run in fifty ended in another state."}, "notes": ["A learned potential took the relaxation's first steps, and DFT finished it. No distortion of lower symmetry was looked for, except any that an order of spins or orbitals brings, so the crystal may be unstable against one.", "The values with spin–orbit coupling rest on a further run, with no atom moved and the spins started along c. All the others leave it out.", "The hull is built from a list of measured and predicted phases of these elements, in the same method. Most of those were relaxed by a learned potential and then loosely by DFT, which in a few left the potential's cell as it was.", "In our tests the cohesive energies of 22 transition metals missed by 0.4 eV per atom on average, and a compound carries its elements' errors in proportion.", "A label such as Ba1 counts that element's sites, in the structure's order.", "Our list of phases has no other structure of this formula, so none was compared.", "Its gap is called direct or indirect in the zone of the magnetic cell, which is twice as large as the crystal's primitive cell and folds its bands.", "r²SCAN can choose the wrong magnetic order, or give one to a crystal that really has none."], "caution": "Some of these results are doubtful; see the notes after them.", "values": {"formation_energy_eV_per_atom": -1.815, "energy_above_hull_meV_per_atom": 48, "cohesive_energy_eV_per_atom": 4.42, "band_gap_eV": 1.35, "gap_is_direct": false, "least_direct_gap_eV": 1.41, "density_g_per_cm3": 6.52, "volume_Å3_per_atom": 14.14, "magnetic_order": "antiferromagnetic", "kind_of_order_is_decided_in_this_method": true, "net_moment_μB_per_formula_unit": 0.0, "formation_energy_with_spin_orbit_eV_per_atom": -1.806, "band_gap_with_spin_orbit_eV": 1.36, "dimensions_of_bonding": 3, "is_polar": false, "nearest_neighbours_Å": {"I–O": 1.86, "Co–O": 2.13, "Ba–O": 2.77}, "neighbours": {"Ba1": "12 O (3 at 2.88, 6 at 2.90 and 3 at 3.10 Å) [BaO₁₂ anticuboctahedron]", "Ba2": "12 O (3 at 2.77, 6 at 2.87 and 3 at 2.89 Å) [BaO₁₂ cuboctahedron]", "Co": "6 O at 2.13 Å [CoO₆ octahedron]", "I": "6 O (3 at 1.86 and 3 at 1.94 Å) [IO₆ octahedron]", "O1": "1 I at 1.94 Å, 1 Co at 2.13 Å (I–O–Co 179°) and 4 Ba (2 at 2.87, 1 at 2.89 and 1 at 3.10 Å)", "O2": "1 I at 1.86 Å and 4 Ba (1 at 2.77, 1 at 2.88 and 2 at 2.90 Å)"}, "shortest_distances_of_other_pairs_Å": {"Ba–Co": 3.53, "Ba–Ba": 3.8}, "lowest_mixture_of_other_formulas": [{"formula": "Ba5I2O12", "space_group": "Pnma", "share_of_atoms": 0.667, "formation_energy_eV_per_atom": -2.07, "structure_is_from": "the Materials Project"}, {"formula": "BaCo3O6", "space_group": "C2/m", "share_of_atoms": 0.175, "formation_energy_eV_per_atom": -1.726, "structure_is_by_analogy": true}, {"formula": "Ba(IO3)2", "space_group": "C2/c", "share_of_atoms": 0.158, "formation_energy_eV_per_atom": -1.139, "structure_is_from": "the Materials Project"}], "energy_above_that_mixture_meV_per_atom": 48}, "structure": {"cell": {"a": 5.737, "c": 28.272}, "sites": [["Ba", "6c", 0, 0, 0.1336], ["Ba", "6c", 0, 0, 0.2906], ["Co", "3a", 0, 0, 0], ["I", "6c", 0, 0, 0.417], ["O", "18h", 0.1572, 0.8428, 0.6236], ["O", "18h", 0.1578, 0.8422, 0.4521]], "relaxed_in": "r²SCAN", "before_relaxation": {"source": "a calculated one from the Open Quantum Materials Database", "space_group": "R-3m", "cell": {"a": 5.73, "c": 27.983}, "sites": [["Ba", "6c", 0, 0, 0.1333], ["Ba", "6c", 0, 0, 0.2905], ["Co", "3a", 0, 0, 0], ["I", "6c", 0, 0, 0.418], ["O", "18h", 0.1585, 0.8415, 0.6233], ["O", "18h", 0.1597, 0.8403, 0.4533]]}}, "notes_on_the_results": {"notes": ["Through its 12 O, Ba1 shares faces with 7 Ba, 1 Co and 3 I, and corners with 9 Ba and 3 I. Through its 12 O, Ba2 shares faces with 7 Ba, 3 Co and 4 I, and corners with 9 Ba. Through its 6 O, Co shares faces with 8 Ba, and corners with 6 I. Through its 6 O, I shares faces with 7 Ba, and corners with 3 Ba and 3 Co.", "The formation energy is relative to bcc Ba, ferromagnetic fcc Co (lower in r²SCAN than its usual form), solid I₂ and O₂ molecules.", "Without a U, the gap in r²SCAN of a compound with moments on an open d shell can be several times too narrow."]}, "run_times": {"relaxation_and_ground_state": ["The learned potential PET-OMat, first guess at the structure, which DFT may not use (19 atoms): 13 s on 4 vCPUs (Intel Xeon).", "r²SCAN single point, 4 runs: from 17 s (19 atoms, 32 k-points, light settings) to 39 s (38 atoms, 16 k-points, spin-polarised, light settings) on 4 vCPUs (Intel Xeon), summing to 1.8 min.", "r²SCAN single point, 5 runs (spin-polarised): from 13 s (38 atoms, 16 k-points, light settings) to 66 s (38 atoms, 100 k-points) on 16 vCPUs (Intel Xeon), summing to 2.4 min.", "r²SCAN relaxation, 2 runs (spin-polarised): 12 s (19 atoms, 32 k-points, 6 steps) and 27 s (38 atoms, 16 k-points, 5 steps) on 16 vCPUs (Intel Xeon).", "r²SCAN single point with band energies, 3 runs (38 atoms, spin-polarised): from 27 s (12 k-points, bands at 11 k-points) to 3.0 min (100 k-points, bands at 63 k-points) on 16 vCPUs (Intel Xeon), summing to 5.4 min.", "r²SCAN+SOC single point with band energies (38 atoms, 12 k-points, bands at 11 k-points): 2.3 min on 16 vCPUs (Intel Xeon).", "Together these used 3.0 vCPU-hours."]}}